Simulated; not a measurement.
{"formula": "LaAg6Zn2", "space_group": "P4/mmm", "property": "orbital make-up of the electronic states", "method": {"name": "r²SCAN, with Löwdin's projections of the states", "program": "our DFT code", "known_error": "In our tests on 61 crystals, our DFT code and VASP agreed within 0.05 eV on a centre and 1 point on a share nine times in ten, but another choice of orbitals often changes a share by 10 to 60% of itself, and typically moves a centre by 0.1 eV, or by 0.3 for an early metal's d and 0.7 for a metal's p."}, "notes": ["Our DFT code projects the states on free atoms' orbitals, made orthogonal by Löwdin's method, and our own script averages over energy, so counts and shares are approximate.", "A shell's centre is the mean energy of the middle 80% of its filled states, over all its element's atoms, and its marks are the means around their 10% and 90% points. Its count includes its share of the bonds, so a formally empty shell has one too.", "In our tests against measurement (in arXiv:1505.05245 and arXiv:2007.11150), r²SCAN put the d states of Zn and Cd 1.6 to 3.2 eV too high.", "Energies are from the Fermi level, and states are counted down to −12 eV, or −17 for La 5d and Zn 3d. A shell may have gaps between its marks, so its centre is a mean and needn't be a level. Weight in a distant band can pull a mark far out, and the centre too.", "Densities of states are of both spins, and are converged to about 5%, except beside narrow peaks and in dips. Those at the Fermi level are averaged over about 0.1 eV, so beside a steep edge they take in its tail.", "The d shell of La is wide enough to take in part of the neighbours' states, so its weight in the filled states and at the Fermi level can be too high.", "The f shell of La is empty in the free atom, so its count is mixed in from other states, and its weight in the filled states and at the Fermi level depends much on the projection."], "caution": "Some of these results are doubtful; see the notes after them.", "structure": {"cell": {"a": 4.275, "c": 9.462}, "sites": [["La", "1a", 0, 0, 0], ["Ag", "1b", 0, 0, 0.5], ["Ag", "1d", 0.5, 0.5, 0.5], ["Ag", "4i", 0, 0.5, 0.2947], ["Zn", "2h", 0.5, 0.5, 0.1335]], "relaxed_in": "r²SCAN", "starting_structure": "a calculated one from the Alexandria database"}, "values": {"filled_shells": {"La 5d": {"electrons_per_atom": 2.5, "centre_eV": -1.98, "lower_mark_eV": -5.8, "upper_mark_eV": -0.2}, "La 4f": {"electrons_per_atom": 0.1, "centre_eV": -1.6, "lower_mark_eV": -5.5, "upper_mark_eV": -0.2}, "Ag 4d": {"electrons_per_atom": 9.9, "centre_eV": -4.85, "lower_mark_eV": -6.1, "upper_mark_eV": -3.7}, "Zn 3d": {"electrons_per_atom": 10.0, "centre_eV": -7.5, "lower_mark_eV": -7.8, "upper_mark_eV": -6.9}}, "states_at_the_fermi_level_per_eV_per_atom": 0.43, "mean_states_per_eV_per_atom_in_ranges_from_the_fermi_level": {"−1.5 to 0 eV": 0.36, "−0.3 to 0 eV": 0.4, "0 to 0.3 eV": 0.42, "0 to 1.5 eV": 0.45}, "shares_at_the_fermi_level_percent": {"La 5d": 35, "Ag 4d": 7, "La 4f": 3, "Zn 3d": 1, "the rest": 55}, "states_at_the_fermi_level_per_eV_per_atom_of_its_element": {"La 5d": 1.34, "La 4f": 0.11, "Ag 4d": 0.043, "Zn 3d": 0.013}}, "ground_state": {"method": "r²SCAN", "program": "our DFT code", "energy_above_hull_meV_per_atom": 26, "magnetic_order": "none"}, "notes_on_the_results": {"notes": ["Within 1.5 eV of the Fermi level the density of states, per eV and atom and averaged over about 0.1 eV, is highest (0.57) at +0.65 eV. Within 1.5 eV of the Fermi level it is lowest (0.22) at −1.10 eV.", "The rest of the states lies in shells that aren't named, such as most elements' outer s, or in no orbital, as between the atoms. At the Fermi level it is so large that the named shells are a poor description. Most metals' empty p shells aren't projected on, so their neighbours' counts and shares take in part of that weight."]}, "run_times": {"this_property": ["Our DFT code, r²SCAN single point with density of states (9 atoms, 256 k-points, 1,575-point k-mesh for the density of states): 15 s on 16 vCPUs (AMD EPYC)."]}}